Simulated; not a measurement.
{"formula": "Rb2PtAs2", "space_group": "Cmcm", "property": "dielectric response", "method": {"name": "r²SCAN perturbation theory for the field, and r²SCAN+rVV10 finite displacements for the vibrations, at 0 K", "program": "dft", "known_error": "In our tests against measurements, in r²SCAN, electronic permittivities over 5, in transition metals' compounds, were typically 16% too high (12 crystals), and static ones under 20 in those compounds were 13% off (10, mostly measured at room temperature)."}, "notes": ["In our tests on crystals that have gaps under 1.5 eV and no Pb or Bi, the electronic permittivity was up to 40% off.", "The indices and the reflectance, at normal incidence, hold well below the gap and above the vibrations, and the polarisability is by Clausius and Mossotti's relation. A single permittivity is a mean over directions, and the single index and the reflectance follow from the mean electronic permittivity. The principal indices are listed lowest first, and the birefringence is their spread.", "Tensors have x along a and y in the plane of a and b, and a Born tensor is that of the atom at its site's listed position, with a row for each direction of the field. An element's sites are numbered in the structure's order.", "The listed frequencies are harmonic, at Γ and transverse, with each degenerate set given once. Stability away from Γ wasn't calculated.", "The values leave out spin–orbit coupling."], "caution": "Some of these results are doubtful; see the notes after them.", "structure": {"cell": {"a": 6.592, "b": 14.595, "c": 6.214}, "sites": [["Rb", "4c", 0, 0.2048, 0.25], ["Rb", "4c", 0, 0.5848, 0.25], ["Pt", "4a", 0, 0, 0], ["As", "8g", 0.1837, 0.8937, 0.25]], "relaxed_in": "r²SCAN+rVV10", "starting_structure": "a calculated one from the Materials Project"}, "values": {"static_permittivity": 11.4, "electronic_permittivity": 7.44, "ionic_permittivity": 3.93, "refractive_index": 2.73, "principal_refractive_indices": [2.399, 2.538, 3.181], "birefringence": 0.782, "reflectance_below_the_gap": 0.215, "electronic_polarisability_Å3_per_formula_unit": 24.3, "static_permittivity_tensor": [[11.9, 0, 0], [0, 8.4, 0], [0, 0, 13.8]], "electronic_permittivity_tensor": [[6.44, 0, 0], [0, 5.76, 0], [0, 0, 10.1]], "born_charges_e": [{"site": "Rb1", "mean": 1.27, "tensor": [[0.8, 0, 0], [0, 1.71, 0], [0, 0, 1.3]]}, {"site": "Rb2", "mean": 1.29, "tensor": [[1.77, 0, 0], [0, 0.88, 0], [0, 0, 1.23]]}, {"site": "Pt", "mean": -0.24, "tensor": [[0.59, 0, 0], [0, -0.48, -0.66], [0, -0.47, -0.82]]}, {"site": "As", "mean": -1.16, "tensor": [[-1.58, 0.83, 0], [1.4, -1.05, 0], [0, 0, -0.85]]}], "infrared_active_frequencies_cm-1": [53, 56, 66, 68, 72, 80, 87, 91, 108, 129, 188, 209, 275], "permittivity_that_each_adds": [0.37, 0.4, 0.31, 0.25, 0.14, 0.5, 1.02, 0.12, 0.41, 0.29, 0.0, 0.02, 0.09], "other_optical_frequencies_cm-1": [33, 47, 58, 67, 70, 77, 90, 97, 137, 145, 152, 163, 180, 292], "highest_polar_longitudinal_frequency_cm-1": 282}, "ground_state": {"method": "r²SCAN+rVV10", "program": "dft", "energy_above_hull_meV_per_atom": 0, "magnetic_order": "none"}, "notes_on_the_results": {"notes": ["The least direct gap is only 0.59 eV in r²SCAN+rVV10, whose gaps are usually too narrow, so the electronic permittivity and the figures that grow with it may be too large. In our tests r²SCAN's ε∞ was 7% above measurement in GaAs, but 29% in Cu₂O, whose band edge has d states.", "Of the 3.93 that the ions add to the mean permittivity, 1.02 comes from the vibration at 87 cm⁻¹ (kinetic energy 60% Rb and 38% As), 0.50 from that at 80 cm⁻¹ (58% Rb and 41% Pt) and 0.41 from that at 108 cm⁻¹ (80% Rb and 17% Pt). The lowest vibration that adds 0.1 or more is at 53 cm⁻¹ (48% Pt, 33% Rb and 19% As), and adds 0.37. The polar vibrations' mean frequency, weighted by what each adds and taken over inverse squares, is 75 cm⁻¹.", "The lowest optical vibration's kinetic energy is 89% Pt and 11% As, and the highest one's 100% As.", "The structure's symmetry forbids piezoelectricity.", "The remaining notes are on the crystal's structure and ground state.", "An estimate puts this formula's other structure higher. It rests on a stored DFT result in the DFT code's r²SCAN, shifted by a fit to the scale of the DFT code's r²SCAN+rVV10. Only the shift depends on a structure that a learned potential relaxed.", "At its size, the gap in r²SCAN+rVV10 is typically 20 to 40% too narrow, by our tests, and can be under half the real one."]}, "run_times": {"this_property": ["r²SCAN+rVV10 finite-difference Γ-point phonons with their ground state (10 atoms, 128 k-points): 1.7 min on 16 vCPUs (Intel Xeon).", "r²SCAN DFPT permittivity and Born charges with their ground state (10 atoms, 128 k-points, 648-point k-mesh for the density and further k-points of its own for the field's response): 2.1 min on 16 vCPUs (AMD EPYC).", "Together these used 62 vCPU-minutes."]}}